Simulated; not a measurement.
{"formula": "BaHI3O9", "space_group": "P2_1/c", "property": "point defect", "of": {"defect": "Pr on Ba's site"}, "method": {"name": "r²SCAN supercell at one k-point, searched from several starting structures in PBEsol, corrected for its size, and set against HSE06's band edges, with the 4f electrons of Pr held in the core, as many as Pr³⁺ has", "program": "VASP 6.6.1, with our DFT code for the band edges and the permittivity, and pydefect 0.10.1 for the correction", "known_error": "This sort of defect wasn't checked systematically, but donors' levels deeper than 0.1 eV were 0.4 eV from measured ones on average, and anion vacancies' 0.6 eV; any level at which the 4f shell of Pr gains or loses an electron is missing, and so is any charge that needs one; formation energies were 0.5 eV off for Schottky and Frenkel pairs, nearly all in halides, and a like calculation of neutral oxygen vacancies was 0.8 eV off."}, "notes": ["Charges from +1 to −3 were calculated, in a supercell of 112 atoms whose images lie 11.2 Å apart. There, at one mean-value k-point, away from Γ, VASP relaxed 20 defect structures with PBEsol, and then, with r²SCAN, the best at each charge that the defect held. A relaxation stops, often at its first step in the second functional, once it is predicted to gain under 4 meV more in the first or 8 meV in the second, and that gain is counted. One that runs out of steps may have up to 50 meV left. The size correction (after Kumagai and Oba) uses a static permittivity of 9.0 to 11.4 by axis.", "The band edges are HSE06's, by our DFT code, 4.7 eV apart. Aligned by the mean electrostatic potential, HSE06's valence-band top lies 0.58 eV below r²SCAN's, and its conduction-band bottom 0.32 eV above r²SCAN's, whose gap is 3.84 eV with the supercell's settings. These values leave out spin–orbit coupling, which narrows the ground state's gap by 0.11 eV. Unless it is said below, a deep level stays put while those edges move, so its depth changes by that edge's shift.", "This Pr has its usual valence at a charge of +1, so at −1 and −2 the last electrons may be trapped on the host's atoms beside it. Only the nearest neighbours are listed, so longer bonds may be left out.", "The remaining notes are on the crystal's structure and ground state.", "The gap in r²SCAN is typically 20 to 30% too narrow, by our tests.", "With spin–orbit coupling a gap in r²SCAN is usually too narrow, so it needn't be nearer the real one than the gap without."], "caution": "Some of these results are doubtful; see the notes after them.", "values": {"stable_charges": null, "transition_levels": null}, "structure": {"cell": {"a": 7.793, "b": 8.038, "c": 13.849, "beta": 92.76}, "sites": [["Ba", "4e", 0.1513, 0.2041, 0.001], ["H", "4e", 0.2817, 0.6635, 0.6759], ["I", "4e", 0.0299, 0.5095, 0.2318], ["I", "4e", 0.3219, 0.6696, 0.9667], ["I", "4e", 0.4335, 0.2054, 0.2715], ["O", "4e", 0.0071, 0.1889, 0.6701], ["O", "4e", 0.0527, 0.5469, 0.6526], ["O", "4e", 0.1623, 0.1031, 0.3287], ["O", "4e", 0.1804, 0.5526, 0.0415], ["O", "4e", 0.2329, 0.6277, 0.4874], ["O", "4e", 0.3375, 0.7019, 0.7367], ["O", "4e", 0.3378, 0.1005, 0.8045], ["O", "4e", 0.4031, 0.2152, 0.1421], ["O", "4e", 0.485, 0.1758, 0.4524]], "relaxed_in": "r²SCAN", "starting_structure": "a measured one from the Crystallography Open Database"}, "ground_state": {"method": "r²SCAN", "program": "our DFT code", "energy_above_hull_meV_per_atom": 0, "magnetic_order": "none"}, "notes_on_the_results": {"notes": ["The defect's levels aren't settled, since at a charge of −3 the whole cell rearranged. Started from the same rearrangement, the perfect supercell gains nothing that matters in PBEsol, so the rearrangement is the defect's own, and reaches too far for this cell.", "The study goes on without counting those runs of the defect, so none of the numbers below is settled. That leaves no calculated state at a charge of −3, though one there may be stable. It may lie far lower, so any formation energy below may be far too high, and any charge beyond those that were calculated is a guess. As the Fermi level rises through the gap, the defect's charge goes from +1 to −1, then −2. (+1/−1) lies 2.92 eV above the valence-band top and 1.82 eV below the conduction-band bottom. It takes more than one electron at once (negative U), and there the charge 0 lies 0.39 eV higher. (−1/−2) lies 3.93 eV above the valence-band top and 0.81 eV below the conduction-band bottom. A missing state could only deepen the donor level.", "At a charge of +1, it has 8 O at 2.40 to 2.72 Å, where Ba had 11 O at 2.70 to 3.27 Å (of which 3 O are now 3.49 to 3.74 Å away), and lies 0.4 Å off the site, and one H atom has moved 0.9 Å towards the defect's site. At a charge of −1, it has 9 O at 2.25 to 3.43 Å, where Ba had 11 O at 2.70 to 3.27 Å (of which 2 O are now 3.55 to 3.72 Å away), and lies 0.4 Å off the site, and one H atom has moved 1.0 Å towards the defect's site. At a charge of −2, with one unpaired electron and 74% of the atoms' spin on one I and one O, it has 8 O at 2.26 to 2.75 Å, where Ba had 11 O at 2.70 to 3.27 Å (of which 3 O are now 3.57 to 3.90 Å away), and lies 0.4 Å off the site, and one H atom has moved 1.1 Å towards the defect's site.", "Formation energy, not settled: 1.48 eV with the Fermi level in mid-gap (−0.88 eV at the valence-band top and −0.59 eV at the conduction-band bottom), with chemical potentials, counted from the elements at 0 K, of −11.18 eV for Pr and −8.67 eV for Ba, in equilibrium with solid H₂O from the Materials Project, solid Ba(IO₃)₂ from the Materials Project and solid Pr₂(I₂O₆)(IO₃)₄ from the Materials Project. By these energies the crystal can't form from H₂, I₂ and O₂ at 1000 K and 1 bar (−0.71 eV for H, −1.06 eV for I and −1.10 eV for O), so the growth that needs the least of those gases is taken, whether or not it is the best. Where the energy is below zero, the defect would form until it had moved the Fermi level. The competing phases have Pr only as trivalent, so a real phase with another valence could raise the defect's least cost.", "At a charge of −1 the defect can capture a hole from the valence-band top, which frees 2.53 eV. Its luminescence isn't settled, since its levels aren't, so these numbers are only for information. The atoms then move, by 6.3 amu^½ Å in mass-weighted distance, and give 0.90 eV to phonons, so the emission peaks at 1.63 eV. Of that relaxation, 0.22 eV is the correction for the cell's size, mostly for the ions' polarisation beyond it. The motion and its forces are only those within the cell. By the forces that set off that motion, the phonons' mean energy is 56 meV, and so the Huang–Rhys factor is 16. That makes the band 0.53 eV wide at half its height in the cold, and 0.59 eV at 300 K. The two states' parabolas cross 0.75 eV up, which is the classical barrier to capture without light. Any error in HSE06's gap passes into these energies. This capture is at the level (0/−1), 2.53 eV above the valence-band top and 2.21 eV below the conduction-band bottom. That isn't among the levels above, since the state at a charge of 0 misses being stable by 0.39 eV where it comes nearest. In that state, with one unpaired electron and 86% of the atoms' spin on one I and two O, it has 8 O at 2.35 to 2.74 Å, where Ba had 11 O at 2.70 to 3.27 Å (of which 3 O are now 3.54 to 3.72 Å away), and lies 0.4 Å off the site, and one H atom has moved 1.0 Å towards the defect's site.", "At a charge of −1 and −3 at least one starting structure didn't settle, or rearranged the whole cell, and is left out. The 4f electrons of Pr are held in the core, so any band edge, level or trapping that they would bring is left out.", "These further numbers aren't settled. A state at a charge of −3 isn't counted, since the whole cell rearranged. If it is counted, then by r²SCAN's own states, at +1, 0, −1, −2 and −3, (−1/−3) lies 1.38 eV below the conduction-band bottom.", "The remaining notes are on the crystal's structure and ground state.", "The ground state's band edges weren't searched for again with spin–orbit coupling, so its gap with that may be too wide."]}, "run_times": {"this_property": ["Our DFT code, r²SCAN single point (56 atoms, 12 k-points): 9 s on 16 vCPUs (AMD EPYC).", "Our DFT code, HSE06 single point with band energies (56 atoms, 8 k-points, bands at 2 k-points): 4.8 min on 32 vCPUs (AMD EPYC).", "Our DFT code, r²SCAN single point with band energies (56 atoms, 24 k-points, bands at 4 k-points): 20 s on 16 vCPUs (AMD EPYC).", "Our DFT code, r²SCAN DFPT Γ-point phonons, permittivity and Born charges with their ground state (56 atoms, 12 k-points, further k-points of its own for the field's response): 9.4 min on 16 vCPUs (Intel Xeon).", "pydefect, finite-size charge corrections, 20 runs: 2 s each on 4 vCPUs (Intel Xeon), summing to 40 s.", "Its runs, timed or not, include those on the perfect crystal, and any on an element, but not those behind its hull of competing phases."]}}